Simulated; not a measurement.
{"formula": "CsBaInF6", "space_group": "Imma", "property": "relaxed structure and formation energy", "method": {"name": "r²SCAN", "program": "dft", "known_error": "On oxides and halides in our tests, it missed measured formation enthalpies by 0.07 eV per atom and volumes by 1% on average. Its competing phases and elements may have used any of our builds. Put on one zero, their energies agreed within 0.13 meV per atom in nine of ten, but about one magnetic run in fifty ended in another state."}, "notes": ["A learned potential took the relaxation's first steps, and DFT finished it. No distortion of lower symmetry was looked for, except any that an order of spins or orbitals brings, so the crystal may be unstable against one.", "The hull is built from a list of measured and predicted phases of these elements, in the same method. Most of those were relaxed by a learned potential and then loosely by DFT, which in a few left the potential's cell as it was.", "A label such as F1 counts that element's sites, in the structure's order.", "The formation energy is relative to bcc Cs, bcc Ba, tetragonal In and F₂ molecules.", "Our list of phases has no other structure of this formula, so none was compared.", "The gap of a halide in r²SCAN is typically 25 to 35% too narrow, by our tests."], "structure": {"cell": {"a": 8.012, "b": 8.491, "c": 10.875}, "sites": [["Cs", "4e", 0, 0.25, 0.5959], ["Ba", "4a", 0, 0, 0], ["In", "4c", 0.25, 0.25, 0.25], ["F", "4e", 0, 0.25, 0.1803], ["F", "4e", 0, 0.25, 0.8748], ["F", "16j", 0.2142, 0.0802, 0.3815]], "relaxed_in": "r²SCAN", "before_relaxation": {"source": "a calculated one from the Alexandria database", "space_group": "Imma", "cell": {"a": 8.182, "b": 8.595, "c": 11.054}, "sites": [["Cs", "4e", 0, 0.25, 0.5983], ["Ba", "4a", 0, 0, 0], ["In", "4c", 0.25, 0.25, 0.25], ["F", "4e", 0, 0.25, 0.1818], ["F", "4e", 0, 0.25, 0.8751], ["F", "16j", 0.2168, 0.0797, 0.3814]]}}, "values": {"formation_energy_eV_per_atom": -3.322, "energy_above_hull_meV_per_atom": 55, "cohesive_energy_eV_per_atom": 4.48, "band_gap_eV": 5.35, "gap_is_direct": true, "least_direct_gap_eV": 5.35, "density_g_per_cm3": 4.48, "volume_Å3_per_atom": 20.55, "magnetic_order": "none", "dimensions_of_bonding": 3, "is_polar": false, "nearest_neighbours_Å": {"In–F": 2.05, "Ba–F": 2.52, "Cs–F": 3.03}, "neighbours": {"Cs": "9 F (1 at 3.03, 4 at 3.23 and 4 at 3.30 Å)", "Ba": "8 F (2 at 2.52, 4 at 2.71 and 2 at 2.89 Å) [distorted BaF₈ hexagonal bipyramid]", "In": "6 F (4 at 2.05 and 2 at 2.14 Å) [InF₆ octahedron, angles 83 to 97°]", "F1": "2 In at 2.14 Å (139° apart) and 2 Ba at 2.89 Å", "F2": "2 Ba at 2.52 Å (115° apart) and 1 Cs at 3.03 Å", "F3": "1 In at 2.05 Å, 1 Ba at 2.71 Å and 2 Cs at 3.23 and 3.30 Å"}, "shortest_distances_of_other_pairs_Å": {"Ba–In": 3.99}, "lowest_mixture_of_other_formulas": [{"formula": "Ba3In2F12", "space_group": "P4/mbm", "share_of_atoms": 0.472, "formation_energy_eV_per_atom": -3.603, "structure_is_from": "the Materials Project"}, {"formula": "Cs2InF5", "space_group": "Pnma", "share_of_atoms": 0.444, "formation_energy_eV_per_atom": -2.984, "structure_is_by_analogy": true}, {"formula": "BaF2", "space_group": "Fm-3m", "share_of_atoms": 0.083, "formation_energy_eV_per_atom": -4.183, "structure_is_from": "the Materials Project"}], "energy_above_that_mixture_meV_per_atom": 55}, "notes_on_the_results": {"notes": ["Through its 8 F, Ba shares edges with 2 Ba and 4 In. Through its 6 F, In shares edges with 4 Ba, and corners with 2 In (In–F–In 139°). That count leaves out Cs.", "No moments survive from a start with parallel spins.", "The band gap is direct, at Γ. The valence bands are as high at the zone-boundary point k = (0, 0, 1), to within 0.01 eV. Here k is in the reciprocal axes of the conventional cell."]}, "run_times": {"relaxation_and_ground_state": ["The learned potential PET-MAD, first guess at the structure, which DFT may not use (18 atoms): 10 s on 4 vCPUs (AMD EPYC).", "r²SCAN single point, 2 runs (18 atoms): 24 s (3×3×3 k-mesh, spin-polarised) and 28 s (5×5×5 k-mesh) on 4 vCPUs (Intel Xeon).", "r²SCAN relaxation (18 atoms, 3×3×3 k-mesh, 5 steps): 26 s on 4 vCPUs (Intel Xeon).", "r²SCAN single point with band energies (18 atoms, 3×3×3 k-mesh, bands at 54 k-points): 13 s on 16 vCPUs (Intel Xeon).", "r²SCAN single point with band energies (18 atoms, 3×3×3 k-mesh, bands at 8 k-points): 13 s on 4 vCPUs (Intel Xeon).", "Together these used 10 vCPU-minutes."]}}